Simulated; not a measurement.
{"formula": "TiTcCoSn", "space_group": "F-43m", "property": "effective masses", "method": {"name": "r²SCAN without spin–orbit coupling or phonons, as the bare bands' conductivity masses, averaged over each edge's carriers at 300 K", "program": "The DFT code and BoltzTraP2 26.3.1", "known_error": "Our tests don't cover masses that fail their checks, or that are from a gap under 0.1 eV."}, "notes": ["Carrier masses, by BoltzTraP2 on the DFT code's bands in r²SCAN without spin–orbit coupling, whose gap is 0.08 eV. They are averaged over the carriers in all of a band edge's valleys at 300 K, with one relaxation time. The figures in these notes are only a guide, and aren't given as values.", "The remaining notes are on the crystal's structure and ground state.", "r²SCAN puts the magnetic metals Cr, Fe and Co too low in energy beside many of their compounds, so one that has been made can seem unstable, most of all where that element is among its competing phases. r²SCAN puts grey tin, the reference for Sn, about 0.1 eV per atom too far below white tin, the metal (against the real difference in Mehl et al., arXiv:2010.07168). So a metal's formation energy can be about 0.1 eV too high for each Sn atom, as our fit to measured intermetallics also finds, with a wide scatter. That changes its energy above the hull only where elemental Sn is a competing phase.", "The ground state's two gaps alone don't show whether spin–orbit coupling has inverted the bands.", "r²SCAN can choose the wrong magnetic order, or give one to a crystal that really has none."], "caution": "Some of these results are doubtful; see the notes after them.", "values": {"electron_mass_mₑ": null, "hole_mass_mₑ": null}, "structure": {"cell": {"a": 6.176}, "sites": [["Ti", "4a", 0, 0, 0], ["Tc", "4c", 0.25, 0.25, 0.25], ["Co", "4d", 0.75, 0.75, 0.75], ["Sn", "4b", 0.5, 0.5, 0.5]], "relaxed_in": "r²SCAN", "starting_structure": "a calculated one from the Open Quantum Materials Database"}, "ground_state": {"method": "r²SCAN", "program": "dft", "energy_above_hull_meV_per_atom": 47, "magnetic_order": "antiferromagnetic", "kind_of_order_is_decided_in_this_method": false}, "notes_on_the_results": {"notes": ["Electrons: 1.31 mₑ in all directions. Their density-of-states mass, with all bands and valleys, is 6.78 mₑ. At the edge's own wavevector, the next band of its spin lies 0.31 eV higher. Among the states within 0.1 eV of the edge, that vertical distance falls to zero.", "Holes: 0.24 mₑ in all directions. Their density-of-states mass, with all bands and valleys, is 0.59 mₑ. Three bands of one spin meet at the edge, to within 5 meV.", "The magnetic cell is twice as large as the crystal's primitive cell. That folds the bands, so the next band can be the same one, brought from another wavevector.", "With a gap under 0.1 eV the masses are unsure, since a slight error in the levels could close it, or change a light mass greatly.", "The remaining notes are on the crystal's structure and ground state.", "The magnetic order is undecided, since the lowest states are too close to rank with confidence. Only some starts reach its moments, and DFT often gives such a metal moments that the real one lacks, so this one's may not be real.", "Calculated moments can open a gap as narrow as this crystal's in one that is really a metal, as r²SCAN's do in TaSe₂, though a real gap may also be wider."]}, "run_times": {"this_property": ["r²SCAN single point with band energies, 7 runs (8 atoms, 2,048 k-points, spin-polarised): from 55 s (bands at 58 k-points) to 1.7 min (bands at 320 k-points) on 16 vCPUs (Intel Xeon), summing to 8.7 min.", "BoltzTraP2, band interpolation and Boltzmann transport (8 atoms, 10 bands, 838 irreducible k-points): 40 s on 4 vCPUs (AMD EPYC).", "Together these used 2.4 vCPU-hours."]}}